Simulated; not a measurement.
{"formula": "GaI2", "space_group": "R3c", "property": "spin–orbit splittings at the band edges", "method": {"name": "r²SCAN with spin–orbit coupling", "program": "dft", "known_error": "In our tests on 11 semiconductors with no atom heavier than tellurium, r²SCAN's split-off energies were typically 5% under the measured ones (in Carrier and Wei, arXiv:cond-mat/0403409), while its gaps are usually too narrow, and its spin splittings have had only one test against measurement (Sakano et al., arXiv:1205.3005)."}, "notes": ["The bands, and so the gap, were made self-consistent with spin–orbit coupling, with no atom moved.", "Coordinates of k are in the reciprocal axes of the conventional cell.", "The remaining notes are on the crystal's structure and ground state.", "A real form can lie above another if it is made at high pressure or temperature. DFT can also misrank two forms, as r²SCAN puts rutile above anatase, and hcp Co above bcc.", "The gap of a halide in r²SCAN+rVV10 is typically 25 to 35% too narrow, by our tests."], "structure": {"cell": {"a": 25.233, "c": 7.542}, "sites": [["Ga", "18b", -0.0016, 0.1936, 0], ["Ga", "18b", 0.0125, 0.1626, 0.4968], ["I", "18b", -0.0037, 0.0943, 0.8958], ["I", "18b", 0.0774, 0.4053, 0.4047], ["I", "18b", 0.0784, 0.5098, 0.8441], ["I", "18b", 0.1674, 0.4117, 0.8826]], "relaxed_in": "r²SCAN+rVV10", "starting_structure": "a measured one from the Crystallography Open Database"}, "values": {"r²SCAN_gap_without_the_coupling_eV": 2.4, "r²SCAN_gap_with_the_coupling_eV": 2.32, "valence_top_at": "Γ", "conduction_bottom_at": "near k = (0.94, 0, 0.28)", "valence_spin_splitting_meV": 0, "valence_spin_splitting_coefficient_α_eV_Å": 0.1, "conduction_spin_splitting_meV": 1}, "ground_state": {"method": "r²SCAN+rVV10", "program": "dft", "energy_above_hull_meV_per_atom": 14, "magnetic_order": "none"}, "notes_on_the_results": {"notes": ["Without the coupling, neither edge is a threefold level that lies clear of the other bands, so no split-off energy is given.", "Spins at the valence edge: the band's two branches lie within 1 meV of each other. Near Γ they part by 2αk, with a linear coefficient α of 0.10 eV Å along [0 0 1] and next to nothing across it. The two branches carry next to no spin.", "Spins at the conduction edge: the band's two branches lie within 1 meV of each other. The edge is a valley away from the k-points at which time reversal makes them meet, so it has no linear coefficient.", "The remaining notes are on the crystal's structure and ground state.", "The crystal lies 14 meV per atom above another structure of this formula, one built by analogy with a form of GaIBr, in space group C2/m."]}, "run_times": {"this_property": ["r²SCAN single point (36 atoms, 7 k-points): 98 s on 4 vCPUs (Intel Xeon).", "r²SCAN single point (36 atoms, 45 k-points): 22 s on 16 vCPUs (AMD EPYC).", "r²SCAN single point with band energies, 3 runs (36 atoms, 7 k-points): from 87 s (bands at 19 k-points) to 2.2 min (bands at 38 k-points) on 16 vCPUs (Intel Xeon), summing to 5.1 min.", "r²SCAN+SOC single point with band energies (36 atoms, 7 k-points, with a search for the band edges over many further k-points): 9.8 min on 16 vCPUs (Intel Xeon).", "Together these used 4.2 vCPU-hours."]}}